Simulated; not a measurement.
{"property": "formation energy and charge levels of a defect in a 2D semiconductor or insulator", "host": "monolayer SnS₂ (1T)", "formula": "SnS2", "defect": "C on a site of Sn", "symbol": "C_Sn", "series": ["Atoms on a site of Sn, in monolayer SnS₂, with what is put in changing", "Monolayers with C on the site of a cation, with the host changing"], "method": "Plane-wave PAW DFT in our DFT code, on a free-standing monolayer that repeats only in its plane, with no symmetry and no vibrations. r²SCAN+rVV10 made 85 rough relaxations in a cell of 36 sites at one k-point, from different sites, remade bonds, random moves and net spins, and from the lowest neutral shapes among 120 relaxations in the learned potential PET-MAD and in another. r²SCAN+rVV10 relaxed the lowest few at each charge in the main cell of 108 sites at Γ, and HSE06, which has no dispersion here, relaxed the lowest few of those, and each charge's shape at the next. r²SCAN+rVV10 also tried HSE06's lowest. rev-vdW-DF2 relaxed only r²SCAN+rVV10's lowest, or failing that HSE06's. Each of these three functionals has its own lattice, which is held. Forces were brought under 0.025 eV/Å. The charges from −2 to +2 were tried. The screened hybrid is a single point on HSE06's structure. It is r²SCAN with a share of exact exchange that follows the sheet's calculated screening, from 13% at short range to 100% at long range. Spin–orbit coupling is only in the values that name it, which are single points with any moment along the normal. Each listed charge's lowest state in the main cell was tested by our DFT code's search for lower electronic states. A charged cell is corrected to a lone defect by our own form of the dielectric-slab correction (after Komsa and others, Phys. Rev. X 4, 031044), with r²SCAN+rVV10's static polarisabilities and the far atoms' potentials.", "lab_check_and_known_error": "This kind missed its lab check for levels, sites and ionisation energies, and passed it for the type of doping. The levels were measured by tunnelling in Mo and W dichalcogenides on substrates, while these sheets are free, and are themselves uncertain by 0.1 to 0.35 eV. With spin–orbit shifts added, HSE06's one-electron levels missed 21 measured depths by 0.30 eV on average (14% of the gap, against a mark of 10%), mostly by being shallower, and ordered 87% of clearly different pairs rightly. Its charge transition levels missed 12 by 0.29 eV (15%), the screened hybrid's by 0.27 (14%), and both ordered only 55% rightly. HSE06 had the measured type of doping in 24 of 26 cases, and the site, shape or spin in 10 of 14, some of them measured on thicker crystals, and two hosts' ionisation energies missed by 3% on average. Before doubtful measurements were set aside those were 25 of 29, 10 of 15 and, for three hosts, 6%. No formation energy was checked against a measurement. In r²SCAN+rVV10, and mostly in Mo and W dichalcogenides, a cell about twice as large moved formation energies and levels by 0.02 eV on average (under 1% of the mean energy or gap), though a shallow carrier's can move by 0.2. In that functional VASP repeated 49 formation energies to 0.02 eV on average (0.7% of their mean size), and 99 levels to under 0.01 eV (0.3% of the gap). In 59 cases from across this kind, a search with three times the starts found an HSE06 state that was over 0.1 eV lower (4% of a typical gap) at 10 of 195 charges, by up to 0.85 eV, though at none in a Mo or W dichalcogenide.", "definitions": "A defect counts as named while its guests stay near their sites and no other atom leaves its own by most of a bond. Other defects of the same atoms, such as swaps, weren't searched in full. Charge transition levels are thermodynamic, between the lowest shapes and spins found at each charge, and include the weakly screened energy of charging a sheet in vacuum. Of the band gaps, only the screened hybrid's and G₀W₀'s have that energy too, so a level just beyond another method's edge (a negative depth) can be inside a free sheet's gap. The screened hybrid's depths can be a few tenths of an eV too large, as its gap is mostly wider than G₀W₀'s and lacks spin–orbit coupling. A substrate or a dielectric would narrow the gap, and make donors and acceptors shallower. A carrier spreads over the cell if its mean weight on the outer half of the atoms is over 60% of that on all. A charge that is only such a carrier isn't counted, and a method that doesn't hold a charge has no value for its levels. A defect that is positive at mid-gap acts as a donor, and one that is negative as an acceptor, while a neutral one may still be a deep trap. There two charges are given where a level lies within 0.1 eV, and a neutral defect's spread carrier counts as given up. The screening length is 2π times the in-plane polarisability. One-electron levels are Kohn–Sham eigenvalues above that method's valence band, aligned by the far atoms with no charge correction. They're among the ten bands on either side of the last filled one, less those that spread over the cell. Without spin or spin–orbit coupling each holds two electrons. HSE06's solid reservoirs have r²SCAN+rVV10's cells, which are scaled to its own minimum unless they hold layers, chains or molecules. In a limit that is rich in one of the host's elements, the monolayer sets the other's, and no further compound is considered. A method in which the monolayer is unstable against its elements has no such limits. Heights count from the bent sheet, and nearest atoms are in Å from the defect's middle, with z along the normal. Moments are Hirshfeld's. A small v is a vacancy.", "notes": ["The charge +3 wasn't tried, and may be stable too.", "In HSE06 the charge -1 is stable over less than 0.15 eV, which is within the method's error.", "In the screened hybrid the charge -2 is stable over less than 0.15 eV, which is within the method's error."], "host_values": {"lattice_constants_Å": {"HSE06": [3.66], "r²SCAN+rVV10": [3.655], "rev-vdW-DF2": [3.683]}, "bonds_in_HSE06_Å": {"Sn–S": [2.56]}, "band_gap_eV": {"HSE06": 2.52, "screened hybrid": 3.58, "r²SCAN+rVV10": 1.95, "rev-vdW-DF2": 1.48, "r²SCAN+rVV10 with spin–orbit coupling": 1.96, "G₀W₀ from r²SCAN, on HSE06's structure": 3.38}, "valence_band_from_the_vacuum_eV": {"HSE06": -7.44, "screened hybrid": -8.03, "r²SCAN+rVV10": -7.11, "rev-vdW-DF2": -6.95, "r²SCAN+rVV10 with spin–orbit coupling": -7.11}, "static_screening_length_in_r²SCAN+rVV10_Å": 46.2, "carriers_trapped_by_the_perfect_sheet": {"about": "In the same cells and methods, the sheet with no defect was searched for a pair of holes or of electrons that traps itself, from joined atoms and broken bonds, and in HSE06 for a single carrier, from a few distortions. A positive depth means that they are lower trapped than in the band, and a negative one that the state is metastable. No barrier to trapping was calculated, and none of this was checked against a measurement.", "states": [{"carriers": "two holes", "structure_in_HSE06": "Of the host's atoms, these have drawn together: S–S from 3.66 to 2.11 Å. Of the host's atoms, these have drawn apart: S–Sn from 2.56 to 3.73 Å and S–Sn from 2.56 to 3.74 Å. The sheet bends by 0.2 Å across the cell.", "transition": "(+2/0)", "above_the_valence_band_eV": {"HSE06": 0.08, "screened hybrid": 0.51, "r²SCAN+rVV10": -0.37}}]}, "formation_energy_eV_per_formula_unit": {"HSE06": -1.36, "r²SCAN+rVV10": -1.38, "rev-vdW-DF2": -1.11}}, "formation_energy_when_neutral_eV": {"from graphite and α-Sn": {"HSE06": 4.59, "r²SCAN+rVV10": 4.72, "rev-vdW-DF2": 4.18}, "on the two limits": "They are lower bounds, since a guest's own compounds with the host's elements may form first, which can raise them by several eV.", "Sn-rich, with C from graphite": {"HSE06": 4.59, "r²SCAN+rVV10": 4.72, "rev-vdW-DF2": 4.18}, "S-rich, with C from graphite": {"HSE06": 3.24, "r²SCAN+rVV10": 3.34, "rev-vdW-DF2": 3.07}}, "charge_with_the_Fermi_level_at_mid_gap": {"HSE06": "0", "screened hybrid": "0", "r²SCAN+rVV10": "0", "rev-vdW-DF2": "0"}, "charges_stable_within_the_gap": {"HSE06": [2, 0, -1], "screened hybrid": [2, 0, -1, -2]}, "charge_transition_levels": [{"transition": "(+2/+1)", "from_the_vacuum_eV": {"HSE06": -6.39, "screened hybrid": -6.5, "r²SCAN+rVV10": -6.51, "rev-vdW-DF2": -6.65, "r²SCAN+rVV10 with spin–orbit coupling": -6.5}, "above_the_valence_band_eV": {"HSE06": 1.05, "screened hybrid": 1.52, "r²SCAN+rVV10": 0.6, "rev-vdW-DF2": 0.29, "r²SCAN+rVV10 with spin–orbit coupling": 0.61}, "below_the_conduction_band_eV": {"HSE06": 1.48, "screened hybrid": 2.06, "r²SCAN+rVV10": 1.35, "rev-vdW-DF2": 1.19, "r²SCAN+rVV10 with spin–orbit coupling": 1.35}, "notes_on_the_results": {"caution": ["In HSE06 the charge +1 is never the lowest (negative U)."]}}, {"transition": "(+1/0)", "from_the_vacuum_eV": {"HSE06": -6.77, "screened hybrid": -6.99, "r²SCAN+rVV10": -6.98, "rev-vdW-DF2": -6.67, "r²SCAN+rVV10 with spin–orbit coupling": -6.98}, "above_the_valence_band_eV": {"HSE06": 0.68, "screened hybrid": 1.04, "r²SCAN+rVV10": 0.14, "rev-vdW-DF2": 0.27, "r²SCAN+rVV10 with spin–orbit coupling": 0.13}, "below_the_conduction_band_eV": {"HSE06": 1.85, "screened hybrid": 2.55, "r²SCAN+rVV10": 1.82, "rev-vdW-DF2": 1.21, "r²SCAN+rVV10 with spin–orbit coupling": 1.82}, "notes_on_the_results": {"caution": ["In HSE06 the charge +1 is never the lowest (negative U)."]}}, {"transition": "(0/-1)", "from_the_vacuum_eV": {"HSE06": -4.92, "screened hybrid": -5.01, "r²SCAN+rVV10": -4.95, "rev-vdW-DF2": -5.09, "r²SCAN+rVV10 with spin–orbit coupling": -4.95}, "above_the_valence_band_eV": {"HSE06": 2.52, "screened hybrid": 3.01, "r²SCAN+rVV10": 2.16, "rev-vdW-DF2": 1.86, "r²SCAN+rVV10 with spin–orbit coupling": 2.16}, "below_the_conduction_band_eV": {"HSE06": 0.0, "screened hybrid": 0.57, "r²SCAN+rVV10": -0.21, "rev-vdW-DF2": -0.37, "r²SCAN+rVV10 with spin–orbit coupling": -0.21}}, {"transition": "(-1/-2)", "from_the_vacuum_eV": {"HSE06": -4.44, "screened hybrid": -4.44, "r²SCAN+rVV10": -4.54, "rev-vdW-DF2": -4.79, "r²SCAN+rVV10 with spin–orbit coupling": -4.54}, "above_the_valence_band_eV": {"HSE06": 3.0, "screened hybrid": 3.58, "r²SCAN+rVV10": 2.57, "rev-vdW-DF2": 2.16, "r²SCAN+rVV10 with spin–orbit coupling": 2.57}, "below_the_conduction_band_eV": {"HSE06": -0.48, "screened hybrid": 0.0, "r²SCAN+rVV10": -0.62, "rev-vdW-DF2": -0.67, "r²SCAN+rVV10 with spin–orbit coupling": -0.62}}, {"transition": "(+2/0)", "from_the_vacuum_eV": {"HSE06": -6.58, "screened hybrid": -6.75, "r²SCAN+rVV10": -6.74, "rev-vdW-DF2": -6.66, "r²SCAN+rVV10 with spin–orbit coupling": -6.74}, "above_the_valence_band_eV": {"HSE06": 0.86, "screened hybrid": 1.28, "r²SCAN+rVV10": 0.37, "rev-vdW-DF2": 0.28, "r²SCAN+rVV10 with spin–orbit coupling": 0.37}, "below_the_conduction_band_eV": {"HSE06": 1.66, "screened hybrid": 2.3, "r²SCAN+rVV10": 1.58, "rev-vdW-DF2": 1.2, "r²SCAN+rVV10 with spin–orbit coupling": 1.59}}], "agreement_of_the_methods": "HSE06, r²SCAN+rVV10 and rev-vdW-DF2 agree on the sign of the formation energy from the elements, and span 0.54 eV, or 11% of the largest. HSE06, screened hybrid, r²SCAN+rVV10 and rev-vdW-DF2 agree on its charge at mid-gap. From the vacuum, the 4 functionals' (+2/+1) levels span 0.26 eV, or 10% of HSE06's gap. From the vacuum, the 4 functionals' (+1/0) levels span 0.32 eV, or 13% of HSE06's gap. From the vacuum, the 4 functionals' (0/-1) levels span 0.17 eV, or 7% of HSE06's gap. From the vacuum, the 4 functionals' (-1/-2) levels span 0.35 eV, or 14% of HSE06's gap. From the vacuum, the 4 functionals' (+2/0) levels span 0.17 eV, or 7% of HSE06's gap.", "states": [{"charge": 2, "method": "HSE06", "net_spin_μB": 0, "structure": "One S lies 1.15 Å along the normal and 0.60 Å sideways from a site of Sn, with 1 C at 1.82 Å and 1 S at 2.02 Å. From it, that site's other neighbours are 4 S at 2.97, 3.01, 3.10 and 3.25 Å. One C lies 0.66 Å along the normal and 0.28 Å sideways from a site of Sn, with 4 S at 1.83 (×2) and 1.84 (×2) Å. Around a taken site of Sn, S–S has closed from 3.66 to 2.84 Å, S–S has closed from 3.66 to 2.97 Å and S–S has closed from 3.66 to 3.04 Å. A site of S is empty, and around it Sn–Sn is 3.97 Å, against 3.66 Å in the perfect sheet. Those two sites are 2.56 Å apart. Of the host's atoms, these have drawn apart: S–Sn from 2.56 to 3.03 Å and S–Sn from 2.56 to 3.06 Å. The sheet bends by 0.4 Å across the cell.", "Bader_charges_e": ["S +0.10", "C -0.29"], "one_electron_levels_in_the_gap_eV": {"HSE06": ["0.50: filled, 92% on S, 7% on Sn"], "r²SCAN+rVV10 with spin–orbit coupling": ["0.58 (×2): filled", "1.79 (×4): empty"]}, "charge_correction_eV": 2.39, "nearest_atoms": ["S -0.58 0.05 1.31", "C -0.64 0.36 -0.48", "S -2.03 1.40 -1.08", "S 0.81 1.39 -0.95", "S -0.66 -1.22 -1.42", "S -2.41 -0.71 1.69", "Sn 3.12 0.71 -0.05", "Sn 1.18 -2.74 -0.29", "S -0.61 3.20 2.09", "S 2.95 -1.41 -1.44", "S 4.75 -0.42 1.45", "S 3.04 2.64 1.59", "Sn -2.51 -2.65 -0.01", "S 2.92 -3.56 1.33", "Sn -4.21 0.62 0.13", "S -0.54 -3.62 1.29", "Sn -2.34 3.96 0.57", "Sn 1.12 3.98 0.60"], "next_states_found": [{"higher_by_eV": {"HSE06": 1.8}, "net_spin_μB": 2, "structure": "One C lies 1.37 Å along the normal from a site of Sn, with 3 S at 1.71 Å. From it, that site's other neighbours are 3 S at 3.62 Å. Around a taken site of Sn, S–S has closed from 3.66 to 2.95 Å, S–S has closed from 3.66 to 2.96 Å and S–S has closed from 3.66 to 2.97 Å. The sheet bends by 0.2 Å across the cell."}]}, {"charge": 1, "method": "HSE06", "net_spin_μB": 1, "structure": "One S lies 1.14 Å along the normal and 0.54 Å sideways from a site of Sn, with 1 C at 1.82 Å and 1 S at 2.02 Å. From it, that site's other neighbours are 4 S at 2.97, 3.01, 3.09 and 3.22 Å. One C lies 0.67 Å along the normal and 0.27 Å sideways from a site of Sn, with 4 S at 1.83 (×2) and 1.85 (×2) Å. Around a taken site of Sn, S–S has closed from 3.66 to 2.87 Å, S–S has closed from 3.66 to 2.98 Å and S–S has closed from 3.66 to 3.02 Å. A site of S is empty, and around it Sn–Sn is 3.78 Å, against 3.66 Å in the perfect sheet. Those two sites are 2.56 Å apart. The sheet bends by 0.3 Å across the cell.", "largest_moments_μB": ["Sn 0.30", "S 0.17", "S 0.12", "S 0.11", "S 0.11"], "Bader_charges_e": ["S +0.10", "C -0.28"], "one_electron_levels_in_the_gap_eV": {"HSE06": ["0.56: up, filled, 92% on S, 7% on Sn", "1.33: up, filled, 66% on S, 33% on Sn", "0.60: down, filled, 92% on S, 7% on Sn", "2.22: down, empty, 63% on S, 36% on Sn"], "r²SCAN+rVV10 with spin–orbit coupling": ["0.63: filled", "0.67: filled", "1.19: filled", "1.67: empty"]}, "charge_correction_eV": 0.61, "nearest_atoms": ["S -0.60 0.08 1.34", "C -0.67 0.36 -0.46", "S 0.83 1.34 -0.95", "S -0.74 -1.21 -1.38", "S -2.04 1.45 -1.03", "S -2.43 -0.70 1.73", "Sn 1.24 -2.60 0.07", "Sn 3.21 0.63 -0.14", "S -0.54 3.21 2.08", "S 3.09 2.58 1.50", "Sn -2.44 -2.66 0.03", "S 4.84 -0.43 1.44", "Sn -4.20 0.59 0.17", "S 3.13 -1.47 -1.47", "Sn -2.29 3.86 0.51", "S 3.15 -3.65 1.49", "Sn 1.18 3.91 0.52", "S -0.63 -3.70 1.48"], "next_states_found": [{"higher_by_eV": {"HSE06": 0.32}, "net_spin_μB": 1, "structure": "One C lies 1.39 Å along the normal and 0.09 Å sideways from a site of Sn, with 3 S at 1.69 and 1.73 (×2) Å. From it, that site's other neighbours are 3 S at 3.63 and 3.71 (×2) Å. Around a taken site of Sn, S–S has closed from 3.66 to 2.93 Å (×2) and S–S has closed from 3.66 to 3.02 Å. Of the host's atoms, these have drawn apart: S–Sn from 2.56 to 3.02 Å and S–Sn from 2.56 to 3.03 Å. The sheet bends by 0.2 Å across the cell."}, {"higher_by_eV": {"HSE06": 0.34}, "net_spin_μB": 1, "structure": "One C lies 0.84 Å along the normal and 1.18 Å sideways from a site of Sn, with 3 S at 1.67, 1.70 and 1.76 Å. From it, that site's other neighbours are 3 S at 3.55 and 3.75 (×2) Å. Around a taken site of Sn, S–S has closed from 3.59 to 2.93 Å, S–S has closed from 3.66 to 2.94 Å and S–S has closed from 3.59 to 3.00 Å. Of the host's atoms, these have drawn apart: S–Sn from 2.56 to 3.22 Å and S–Sn from 2.56 to 3.52 Å. The sheet bends by 0.2 Å across the cell."}]}, {"charge": 0, "method": "HSE06", "net_spin_μB": 0, "structure": "One C lies 1.37 Å along the normal from a site of Sn, with 3 S at 1.72 Å. From it, that site's other neighbours are 3 S at 3.71 Å. Around a taken site of Sn, S–S has closed from 3.66 to 2.97 Å (×3). The sheet bends by 0.2 Å across the cell.", "Bader_charges_e": ["C -0.47"], "one_electron_levels_in_the_gap_eV": {"HSE06": ["0.13: filled, 93% on S, 7% on Sn", "0.38 (×2): filled, 94% on S, 5% on Sn"], "r²SCAN+rVV10 with spin–orbit coupling": ["0.12 (×2): filled", "0.49 (×4): filled"]}, "nearest_atoms": ["C 0.00 0.00 1.13", "S 1.48 -0.85 1.24", "S -1.48 -0.86 1.24", "S 0.00 1.72 1.24", "S 0.00 -2.29 -1.79", "S 1.99 1.15 -1.79", "S -1.99 1.15 -1.79", "Sn -1.94 3.10 -0.35", "Sn 1.94 3.10 -0.36", "Sn -1.71 -3.23 -0.36", "Sn -3.65 0.13 -0.36", "Sn 1.71 -3.23 -0.36", "Sn 3.66 0.13 -0.36"], "next_states_found": [{"higher_by_eV": {"HSE06": 0.44}, "net_spin_μB": 0, "structure": "One C lies 0.77 Å along the normal and 1.20 Å sideways from a site of Sn, with 3 S at 1.69 (×2) and 1.75 Å. From it, that site's other neighbours are 3 S at 3.54 and 3.82 (×2) Å. Around a taken site of Sn, S–S has closed from 3.59 to 2.94 Å (×2) and S–S has closed from 3.66 to 2.97 Å. Of the host's atoms, these have drawn apart: S–Sn from 2.56 to 3.22 Å and S–Sn from 2.56 to 3.24 Å."}, {"higher_by_eV": {"HSE06": 0.73}, "net_spin_μB": 0, "structure": "One S lies 1.18 Å along the normal and 0.48 Å sideways from a site of Sn, with 1 C at 1.83 Å and 1 S at 2.02 Å. From it, that site's other neighbours are 4 S at 2.99, 3.03, 3.07 and 3.18 Å. One C lies 0.64 Å along the normal and 0.29 Å sideways from a site of Sn, with 4 S at 1.81, 1.83 and 1.85 (×2) Å. Around a taken site of Sn, S–S has closed from 3.66 to 2.89 Å, S–S has closed from 3.66 to 2.99 Å and S–S has closed from 3.66 to 3.00 Å. A site of S is empty, and around it Sn–Sn is 3.61 Å, against 3.66 Å in the perfect sheet. Those two sites are 2.56 Å apart. The sheet bends by 0.3 Å across the cell."}]}, {"charge": -1, "method": "HSE06", "net_spin_μB": 1, "structure": "One C lies 0.59 Å along the normal and 1.12 Å sideways from a site of Sn, with 3 S at 1.72 (×2) and 1.74 Å. From it, that site's other neighbours are 3 S at 3.51 and 3.74 (×2) Å. Around a taken site of Sn, S–S has closed from 3.59 to 2.95 Å (×2) and S–S has closed from 3.66 to 3.02 Å.", "largest_moments_μB": ["C 0.33", "S 0.07", "Sn 0.07", "Sn 0.07", "S 0.05", "S 0.05"], "Bader_charges_e": ["C -0.48"], "one_electron_levels_in_the_gap_eV": {"HSE06": ["0.00: up, filled, 92% on S, 7% on Sn", "0.12 (×2): up, filled, 92% on S, 8% on Sn", "0.16: up, filled, 91% on S, 8% on Sn", "0.21: up, filled, 92% on S, 8% on Sn", "0.60: up, filled, 94% on S, 5% on Sn", "0.74: up, filled, 94% on S, 5% on Sn", "1.42: up, filled, 59% on S, 23% on C, 18% on Sn", "0.02: down, filled, 92% on S, 8% on Sn", "0.13 (×2): down, filled, 92% on S, 8% on Sn", "0.21 (×2): down, filled, 92% on S, 8% on Sn", "0.61: down, filled, 94% on S, 5% on Sn", "0.78: down, filled, 94% on S, 5% on Sn", "2.31: down, empty, 59% on S, 30% on Sn, 11% on C"], "r²SCAN+rVV10 with spin–orbit coupling": ["0.03 (×2): filled", "0.12 (×2): filled", "0.15 (×2): filled", "0.22 (×3): filled", "0.29: filled", "0.73 (×2): filled", "0.82: filled", "0.88: filled", "1.25: filled", "1.75: empty"]}, "charge_correction_eV": 0.6, "nearest_atoms": ["C 0.48 -0.28 -0.59", "S 1.17 1.07 -1.42", "S -0.34 -1.55 -1.42", "S 1.09 -0.63 1.00", "S -2.47 1.43 -1.43", "S -2.44 -0.84 1.66", "S -0.49 2.53 1.66", "Sn 3.30 0.31 -0.10", "Sn 1.38 -3.01 -0.10", "S 3.23 -1.86 -1.50", "Sn -2.26 3.31 0.11", "Sn -4.00 0.30 0.11", "Sn 1.23 3.45 0.25", "Sn -2.38 -2.79 0.25"], "next_states_found": [{"higher_by_eV": {"HSE06": 0.11}, "net_spin_μB": 1, "structure": "One C lies 1.21 Å along the normal from a site of Sn, with 3 S at 1.76 Å. From it, that site's other neighbours are 3 S at 3.63 Å. Around a taken site of Sn, S–S has closed from 3.66 to 3.01 Å (×3). The sheet bends by 0.3 Å across the cell."}]}, {"charge": -2, "method": "HSE06", "net_spin_μB": 0, "structure": "One C lies 0.57 Å along the normal and 1.12 Å sideways from a site of Sn, with 3 S at 1.71 Å. From it, that site's other neighbours are 3 S at 3.57 and 3.75 (×2) Å. Around a taken site of Sn, S–S has closed from 3.59 to 2.93 Å (×2) and S–S has closed from 3.66 to 3.02 Å.", "Bader_charges_e": ["C -0.53"], "one_electron_levels_in_the_gap_eV": {"HSE06": ["0.05: filled, 92% on S, 8% on Sn", "0.16 (×2): filled, 92% on S, 7% on Sn", "0.24 (×2): filled, 92% on S, 8% on Sn", "0.73: filled, 94% on S, 5% on Sn", "0.81: filled, 94% on S, 5% on Sn", "1.78: filled, 57% on S, 25% on Sn, 19% on C"], "r²SCAN+rVV10 with spin–orbit coupling": ["0.07 (×2): filled", "0.17 (×4): filled", "0.24 (×2): filled", "0.33 (×2): filled", "0.84 (×2): filled", "0.90 (×2): filled", "1.53 (×2): filled"]}, "charge_correction_eV": 2.37, "nearest_atoms": ["C 0.49 -0.28 -0.54", "S -0.35 -1.54 -1.35", "S 1.16 1.07 -1.35", "S 1.09 -0.63 1.03", "S -2.51 1.45 -1.42", "S -0.53 2.55 1.70", "S -2.48 -0.81 1.70", "Sn 3.30 0.32 -0.05", "Sn 1.38 -3.02 -0.04", "S 3.20 -1.85 -1.49", "Sn -2.31 -2.72 0.21", "Sn 1.20 3.36 0.21", "Sn -2.27 3.32 0.13", "Sn -4.01 0.31 0.13"]}], "lowest_neutral_shapes_of_the_search": [{"method": "r²SCAN+rVV10, roughly, in the small cell", "above_the_lowest_eV": 0.0, "net_spin_μB": 0, "structure": "One C lies 1.43 Å along the normal from a site of Sn, with 3 S at 1.73 Å. From it, that site's other neighbours are 3 S at 3.68 Å. Around a taken site of Sn, S–S has closed from 3.66 to 2.98 Å (×3)."}, {"method": "r²SCAN+rVV10, roughly, in the small cell", "above_the_lowest_eV": 0.37, "net_spin_μB": 0, "structure": "One C lies 0.73 Å along the normal and 1.14 Å sideways from a site of Sn, with 3 S at 1.71 (×2) and 1.75 Å. From it, that site's other neighbours are 3 S at 3.46 and 3.76 (×2) Å. Around a taken site of Sn, S–S has closed from 3.61 to 2.95 Å, S–S has closed from 3.61 to 2.96 Å and S–S has closed from 3.66 to 2.98 Å. Of the host's atoms, these have drawn apart: S–Sn from 2.57 to 3.19 Å."}, {"method": "r²SCAN+rVV10, roughly, in the small cell", "above_the_lowest_eV": 0.58, "net_spin_μB": 0, "structure": "One C lies 0.75 Å along the normal and 0.48 Å sideways from a site of Sn, with 4 S at 1.85 (×2), 1.89 and 1.93 Å. From it, that site's other neighbours are 2 S at 3.58 Å. Around a taken site of Sn, S–S has closed from 3.66 to 2.90 Å (×2), S–S has closed from 3.61 to 2.98 Å, S–S has closed from 3.61 to 2.99 Å and S–S has closed from 3.66 to 3.13 Å."}, {"method": "r²SCAN+rVV10, roughly, in the small cell", "above_the_lowest_eV": 0.91, "net_spin_μB": 0, "structure": "One S lies 0.73 Å inwards and 0.86 Å sideways from a site of S, with 1 C at 1.74 Å and 1 Sn at 2.65 Å. From it, that site's other neighbours are 1 Sn at 3.07 Å. One C lies 0.67 Å along the normal and 0.69 Å sideways from a site of Sn, with 3 S at 1.71 and 1.73 (×2) Å. From it, that site's other neighbours are 3 S at 3.25, 3.27 and 3.66 Å. Around a taken site of Sn, S–S has closed from 3.66 to 2.86 Å. Those two sites are 2.58 Å apart. Of the host's atoms, these have drawn apart: S–Sn from 2.57 to 3.10 Å. The sheet bends by 0.3 Å across the cell."}], "run_times": ["r²SCAN+rVV10 single point in our DFT code (36 atoms): 12 s on 4 vCPUs (AMD EPYC).", "r²SCAN+rVV10 rough relaxations of the search, up to eight in turn, in our DFT code, 15 runs (36 atoms): 31 to 984 s each on 4 vCPUs (AMD EPYC, Intel Xeon).", "relaxations with a learned potential, and not DFT (36 atoms): 9 s on one shared H100.", "relaxations with the learned potential PET-MAD, and not DFT (36 atoms): 57 s on 16 vCPUs (Intel Xeon).", "r²SCAN+rVV10 single point in our DFT code, 7 runs (108 atoms): 27 to 88 s each on 16 vCPUs (AMD EPYC, Intel Xeon).", "r²SCAN+rVV10 relaxation in our DFT code, 15 runs (108 atoms): 57 to 466 s each on 16 vCPUs (AMD EPYC, Intel Xeon, Intel Xeon 6975P-C).", "HSE06 single point in our DFT code (108 atoms): 14 s on one H100.", "HSE06 relaxation in our DFT code, 16 runs (108 atoms): 13 to 33 s each on one H100.", "HSE06 search for a lower electronic state in our DFT code, 5 runs (108 atoms): 26 to 35 s each on one H100.", "r²SCAN+rVV10 search for a lower electronic state in our DFT code, 7 runs (108 atoms): 94 to 280 s each on 16 vCPUs (AMD EPYC, Intel Xeon).", "screened hybrid single point in our DFT code (108 atoms): 26 s on one H200.", "screened hybrid single point with a search for a lower electronic state in our DFT code, 5 runs (108 atoms): 36 to 74 s each on one H100.", "rev-vdW-DF2 single point in our DFT code (108 atoms): 23 s on 16 vCPUs (AMD EPYC).", "rev-vdW-DF2 relaxation with a search for a lower electronic state in our DFT code, 5 runs (108 atoms): 59 to 374 s each on 16 vCPUs (AMD EPYC, Intel Xeon).", "r²SCAN+rVV10 spin–orbit single point in our DFT code (108 atoms): 13 s on one H200.", "r²SCAN+rVV10 spin–orbit single point with a search for a lower electronic state in our DFT code, 5 runs (108 atoms): 11 to 32 s each on one H100."]}